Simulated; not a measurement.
{"formula": "NaInSnS4", "space_group": "I-4", "property": "point defect", "of": {"defect": "N on S's site"}, "method": {"name": "r²SCAN+rVV10 supercell at one k-point, searched from several starting structures in PBEsol, corrected for its size, and set against HSE06's band edges", "program": "VASP 6.6.1, with our DFT code for the band edges and the permittivity, and pydefect 0.10.1 for the correction", "known_error": "Twenty-four acceptors' levels were 0.26 eV from measured ones on average, and mostly too deep; formation energies were 0.5 eV off for Schottky and Frenkel pairs, nearly all in halides, and a like calculation of neutral oxygen vacancies was 0.8 eV off."}, "notes": ["Charges from +3 to −1 were calculated, in a supercell of 56 atoms whose images lie 12.8 Å apart. There, at one mean-value k-point, away from Γ, VASP relaxed 15 defect structures with PBEsol, and then, with r²SCAN+rVV10, the best at each charge that the defect held. A relaxation stops, often at its first step in the second functional, once it is predicted to gain under 4 meV more in the first or 8 meV in the second, and that gain is counted. One that runs out of steps may have up to 50 meV left. The size correction (after Kumagai and Oba) uses a static permittivity of 7.5 to 9.8 by axis.", "Only the nearest neighbours are listed, so longer bonds may be left out.", "The remaining notes are on the crystal's structure and ground state.", "The gap in r²SCAN+rVV10 is typically 20 to 30% too narrow, by our tests."], "caution": "Some of these results are doubtful; see the notes after them.", "values": {"stable_charges": null, "transition_levels": null, "formation_energy_with_fermi_level_at_valence_band_top_eV": null, "formation_energy_with_fermi_level_in_mid_gap_eV": null}, "structure": {"cell": {"a": 6.399, "c": 8.996}, "sites": [["Na", "2a", 0, 0, 0], ["In", "2c", 0, 0.5, 0.25], ["Sn", "2b", 0, 0, 0.5], ["S", "8g", 0.2242, 0.2227, 0.3563]], "relaxed_in": "r²SCAN+rVV10", "starting_structure": "a calculated one from the Alexandria database"}, "ground_state": {"method": "r²SCAN+rVV10", "program": "our DFT code", "energy_above_hull_meV_per_atom": 81, "magnetic_order": "none"}, "notes_on_the_results": {"notes": ["The band edges are HSE06's, by our DFT code, 3.2 eV apart. Aligned by the mean electrostatic potential, HSE06's valence-band top lies 0.39 eV below r²SCAN+rVV10's, and its conduction-band bottom 0.19 eV above r²SCAN+rVV10's, whose gap is 2.60 eV with the supercell's settings. These values leave out spin–orbit coupling, which hardly changes the ground state's gap. Unless it is said below, a deep level stays put while those edges move, so its depth changes by that edge's shift.", "The defect's levels aren't settled, since at a charge of +3 and +1 the whole cell rearranged. Started from the same rearrangement, the perfect supercell gains nothing that matters in PBEsol, so the rearrangement is the defect's own, and reaches too far for this cell.", "The study goes on without counting those runs of the defect, so none of the numbers below is settled. That leaves no calculated state at a charge of +3, though one there may be stable. It may lie far lower, so any formation energy below may be far too high, and any charge beyond those that were calculated is a guess. As the Fermi level rises through the gap, the defect's charge goes from 0 to −1. (0/−1) lies 1.63 eV above the valence-band top and 1.55 eV below the conduction-band bottom. A missing state could only deepen the acceptor level.", "At a charge of −1, it has 1 Sn at 1.98 Å, 1 In at 2.07 Å and 1 Na at 2.36 Å, where S had 1 Sn at 2.40 Å, 1 In at 2.47 Å and 1 Na at 2.82 Å, and lies 0.3 Å off the site, and 3 Na atoms have moved 0.6 to 0.8 Å towards the defect's site. At a charge of 0, with one unpaired electron and 86% of the atoms' spin on one N, it has 1 Sn at 2.06 Å, 1 In at 2.15 Å and 1 Na at 2.40 Å, where S had 1 Sn at 2.40 Å, 1 In at 2.47 Å and 1 Na at 2.82 Å, and lies 0.8 Å off the site.", "Formation energy, not settled: 3.43 eV with the Fermi level in mid-gap (3.43 eV at the valence-band top and 1.88 eV at the conduction-band bottom), under the conditions of growth that favour the defect most, with chemical potentials, counted from the elements at 0 K, of −1.03 eV for N and −0.52 eV for S, in equilibrium with N₂ gas at 1000 K and 1 bar, solid SnS₂ from the Materials Project and solid Sn₂S₃ from the Materials Project. These energies put the crystal 79 meV per atom above its competing phases of other formulas, so it is taken as level with them, which narrows the chemical potentials' range or fixes them.", "At a charge of −1 the defect can capture a hole from the valence-band top, which frees 1.63 eV. Its luminescence isn't settled, since its levels aren't, so these numbers are only for information. The atoms then move, by 12.0 amu^½ Å in mass-weighted distance, and give 0.88 eV to phonons, so the emission peaks at 0.74 eV. Of that relaxation, 0.15 eV is the correction for the cell's size, mostly for the ions' polarisation beyond it. The motion and its forces are only those within the cell. By the forces that set off that motion, the phonons' mean energy is 23 meV, and so the Huang–Rhys factor is 39. That makes the band 0.34 eV wide at half its height in the cold, and 0.52 eV at 300 K. The two states' parabolas cross 0.16 eV up, which is the classical barrier to capture without light. Any error in HSE06's gap passes into these energies.", "At a charge of +3 and +1 at least one starting structure didn't settle, or rearranged the whole cell, and is left out.", "These further numbers aren't settled. States at a charge of +3 and +1 aren't counted, since the whole cell rearranged. If they are counted, then by r²SCAN+rVV10's own states, at +3, +1, 0 and −1, (+3/+1) lies 0.70 eV above the valence-band top, and (+1/0) lies 1.03 eV above the valence-band top.", "The remaining notes are on the crystal's structure and ground state.", "The crystal lies 81 meV per atom above another structure of this formula, one from our own calculations in space group P2/m."]}, "run_times": {"this_property": ["Our DFT code, r²SCAN single point, 2 runs (7 atoms): 8 s (4×4×4 k-mesh) and 12 s (192 k-points) on 4 vCPUs (Intel Xeon).", "Our DFT code, r²SCAN single point with band energies, 3 runs (7 atoms): from 6 s (4×4×4 k-mesh, bands at 3 k-points) to 17 s (4×4×4 k-mesh, bands at 75 k-points) on 4 vCPUs (Intel Xeon), summing to 31 s.", "Our DFT code, HSE06 single point with band energies (7 atoms, 4×4×4 k-mesh, bands at 2 k-points): 33 s on 16 vCPUs (Intel Xeon).", "Our DFT code, r²SCAN DFPT Γ-point phonons, permittivity and Born charges with their ground state (7 atoms, 75 k-points, further k-points of its own for the field's response): 21 s on 16 vCPUs (Intel Xeon).", "pydefect, finite-size charge corrections, 17 runs: 2 to 3 s each on 4 vCPUs, summing to 42 s.", "Its runs, timed or not, include those on the perfect crystal, and any on an element, but not those behind its hull of competing phases."]}}